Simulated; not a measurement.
{"formula": "NaRuCl6", "space_group": "R-3m", "property": "electric field gradients and quadrupole couplings", "method": {"name": "r²SCAN+rVV10", "program": "dft", "known_error": "In our tests on 74 crystals, none a known magnet or with a U, 83 quadrupole couplings lay typically 10% from the measured ones, but small ones can be far off, and in four salts with nearly degenerate d orbitals Fe's Mössbauer splittings were mostly 1.6 to 3 times too large."}, "notes": ["The gradients are for atoms at rest. Vzz is the tensor's principal value of largest size. A coupling is the size of eQVzz/h, for the isotope's tabulated quadrupole moment Q (Stone, IAEA, INDC(NDS)-0833, 2021).", "The gradients are those of the magnetic state, whose order, uneven filling of the orbitals or slight distortion can give a site a gradient or an asymmetry that the structure's symmetry forbids. Where it makes a site's atoms differ, the largest is given. An NQR line leaves out the hyperfine field of that order, which would split it.", "The remaining notes are on the crystal's structure and ground state.", "Without a U, the gap in r²SCAN+rVV10 of a compound with moments on an open d shell can be several times too narrow.", "r²SCAN+rVV10 can choose the wrong magnetic order, or give one to a crystal that really has none."], "caution": "The crystal's structure or ground state is in some doubt; see the notes after the results.", "values": {"sites": {"Na": {"Vzz_1e21_V_per_m2": -0.53, "asymmetry": 0.0, "isotope": "23Na", "quadrupole_coupling_size_MHz": 1.34, "highest_NQR_line_MHz": 0.672}, "Ru": {"Vzz_1e21_V_per_m2": 0.89, "asymmetry": 0.0, "isotope": "101Ru", "quadrupole_coupling_size_MHz": 9.85, "highest_NQR_line_MHz": 2.95}, "Cl": {"Vzz_1e21_V_per_m2": 18.8, "asymmetry": 0.12, "Vzz_axis": "towards a neighbouring Ru", "isotope": "35Cl", "quadrupole_coupling_size_MHz": 37.2, "highest_NQR_line_MHz": 18.7}}}, "structure": {"cell": {"a": 10.382, "c": 7.158}, "sites": [["Na", "3a", 0, 0, 0], ["Ru", "3b", 0, 0, 0.5], ["Cl", "18h", 0.1041, 0.8959, 0.6869]], "relaxed_in": "r²SCAN+rVV10", "starting_structure": "a calculated one, made by putting other elements into a structure from the Materials Project or the Crystallography Open Database and relaxing it with the learned potential PET-OMat"}, "ground_state": {"method": "r²SCAN+rVV10", "program": "dft", "energy_above_hull_meV_per_atom": 58, "magnetic_order": "antiferromagnetic"}, "notes_on_the_results": {"notes": ["Among the atoms of Cl, Vzz lies along 3 different directions.", "By Löwdin's projections, Cl's p orbital along the axis of Vzz holds 1.57 electrons, and the two across it 1.88 each on average. These counts move charge from anions to cations, so they compare only between sites with like neighbours, and to about 0.03 electron. In our tests such counts followed large changes of a gradient, but not always those of about 10%.", "The remaining notes are on the crystal's structure and ground state.", "The ground state leaves out spin–orbit coupling, which is strong on Ru, and can change or remove the moments, and with them the order and any gap."]}, "run_times": {"this_property": ["r²SCAN+rVV10 single point with electric field gradients (16 atoms, 108 k-points, spin-polarised): 12 s on 16 vCPUs (AMD EPYC).", "r²SCAN+rVV10 single point (16 atoms, 108 k-points, spin-polarised): 16 s on 16 vCPUs (AMD EPYC).", "Together these used 7.5 vCPU-minutes."]}}